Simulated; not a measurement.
{"formula": "C12H10N2S6", "space_group": "P-1", "property": "band gap", "method": {"name": "HSE06, without phonons or spin–orbit coupling, but for the values that name the coupling", "program": "dft", "known_error": ""}, "notes": ["HSE06's band edges were sought on its k-mesh, at points where the ground state's bands lie at or near their edges, and where its own levels pointed to a narrower gap. So a place that symmetry doesn't fix is usually taken from those bands, and is only rough.", "Coordinates of k are in the reciprocal axes of the conventional cell."], "structure": {"cell": {"a": 7.684, "b": 8.734, "c": 12.371, "alpha": 75.74, "beta": 77.55, "gamma": 73.1}, "sites": [["C", "2i", 0.0034, 0.0568, 0.2488], ["C", "2i", 0.0101, 0.6855, 0.4129], ["C", "2i", 0.0119, 0.4354, 0.7544], ["C", "2i", 0.0599, 0.8622, 0.6597], ["C", "2i", 0.0651, 0.7381, 0.491], ["C", "2i", 0.189, 0.3692, 0.7123], ["C", "2i", 0.2396, 0.6863, 0.0071], ["C", "2i", 0.242, 0.7987, 0.623], ["C", "2i", 0.2629, 0.508, 0.0625], ["C", "2i", 0.3342, 0.0917, 0.9138], ["C", "2i", 0.3825, 0.8028, 0.678], ["C", "2i", 0.4706, 0.1599, 0.8203], ["H", "2i", 0.1423, 0.7232, 0.9475], ["H", "2i", 0.189, 0.7653, 0.0689], ["H", "2i", 0.2071, 0.1014, 0.8838], ["H", "2i", 0.307, 0.4303, -0.0005], ["H", "2i", 0.2987, 0.1546, 0.9847], ["H", "2i", 0.3628, 0.4648, 0.1211], ["H", "2i", 0.3714, 0.7065, 0.9604], ["H", "2i", 0.3936, 0.9627, 0.9447], ["H", "2i", 0.4043, 0.8425, 0.1501], ["H", "2i", 0.5122, 0.0922, 0.7517], ["N", "2i", 0.0578, 0.9884, 0.1743], ["N", "2i", 0.4955, 0.8046, 0.726], ["S", "2i", 0.0478, 0.4587, 0.1358], ["S", "2i", 0.1005, 0.1582, 0.4112], ["S", "2i", 0.16, 0.5754, 0.3146], ["S", "2i", 0.2238, 0.2803, 0.5939], ["S", "2i", 0.297, 0.7069, 0.5058], ["S", "2i", 0.3821, 0.376, 0.7609]], "relaxed_in": "r²SCAN+rVV10", "starting_structure": "a measured one from the Crystallography Open Database"}, "values": {"band_gap_eV": 1.32, "gap_type": "indirect", "valence_top_at": "Γ", "conduction_bottom_at": "near k = (0.27, 0.5, −0.21)", "least_direct_gap_eV": 1.39, "least_direct_gap_at": "Γ", "band_gap_with_spin_orbit_eV": 1.32}, "ground_state": {"method": "r²SCAN+rVV10", "program": "dft", "energy_above_hull_meV_per_atom": 314, "band_gap_eV": 0.67, "magnetic_order": "none"}, "notes_on_the_results": {"notes": ["Spin–orbit coupling doesn't change the gap in r²SCAN on this structure, and so is taken not to change HSE06's.", "The remaining notes are on the crystal's structure and ground state.", "Its volume ends 7% smaller than in the measured structure from which it began. The calculation leaves out thermal and zero-point expansion."]}, "run_times": {"this_property": ["HSE06 single point with band energies (60 atoms, 12 k-points, bands at 7 k-points): 66 s on 32 vCPUs (Intel Xeon).", "r²SCAN single point, 2 runs (60 atoms): 13 s (18 k-points) and 46 s (60 k-points) on 16 vCPUs (Intel Xeon).", "r²SCAN single point with band energies, 2 runs (60 atoms, 32 k-points): 33 s (bands at 22 k-points) and 72 s (bands at 77 k-points) on 16 vCPUs (Intel Xeon).", "r²SCAN+SOC single point with band energies (60 atoms, 18 k-points, with a search for the band edges over many further k-points): 68 s on 16 vCPUs (Intel Xeon).", "Together these used 97 vCPU-minutes.", "Of these, the runs added for a study of the band edges with spin–orbit coupling (methods run: r²SCAN, r²SCAN+SOC) used 62 vCPU-minutes.", "A calculation may also rest on runs that weren't added for it."]}}